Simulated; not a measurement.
{"step": "Al(Me-amd)(C2H5)2* → Al(C2H5)2* + Me-amd*", "abbreviations": {"Me-amd": "N,N'-dimethylacetamidinate, C4H9N2"}, "face": "IrAl(110)", "about": "Part of a network of reactions for the thermal atomic layer deposition of IrAl on itself. The slab was cut from the crystal at rev-vdW-DF2's lattice (a = 3.006 Å), and is 6.5 Å thick, with its lowest 50% of atoms held and Al and Ir outermost. In rev-vdW-DF2 it had the lowest surface energy, by only 1 to 3%, of 8 endings of 5 low-index faces that aren't polar, each in its smallest cell, at chemical potentials midway between those of the film's equilibria with its two neighbouring solids. In rev-vdW-DF2's tests of this slab with Cl, CO and an adatom, a finer k-mesh than the energies' moved an energy of adsorption by up to 0.04 eV (2.2%), a wider cell (where the site was the same) by 0.02 eV (1.0%), and more held layers by 0.08 eV (4.1%), where the percentages are of those energies' mean size.", "method": "Plane-wave PAW DFT in our DFT code. rev-vdW-DF2 made the structures and vibrations, from starts that learned potentials proposed, and r²SCAN+rVV10, optB88-vdW and RPBE are single points on those structures. optB88-vdW is close kin to rev-vdW-DF2, so their agreement shows little, and RPBE has no dispersion, so it binds large fragments too weakly. A star marks what is adsorbed. Each fragment is alone in its cell on a clean face, where a film that grows is crowded and rough. Energies are electronic, with no zero-point energy unless they say so. The slab is Al56Ir56, with its lowest 56 atoms held, in a cell of 1.79 nm² by 25 Å, with a dipole correction. Its k-mesh is 2×2 shifted for structures and 2×2 shifted for energies, which are extrapolated from a Gaussian smearing of 0.2 eV. Each energy had a search for lower electronic states. rev-vdW-DF2's also tested for a magnet, and the other methods have spin only where it found one. Wavenumbers are with the slab held still, so by the reduced mass the stretch of a bond to one of its atoms is too low, by up to about half where that atom is much the lighter. Reactants and products are each at their lowest found, and apart, from runs that aren't among those timed here. Free molecules and solids were relaxed in rev-vdW-DF2 too, in cells and meshes of their own, and each method has one cutoff for them and the slab. Atoms count as bonded within 1.22 times the sum of their covalent radii plus 0.1 Å, and hollows of different stacking aren't told apart.", "search": "The learned potential PET-MAD began 32 scans, and refined the lowest, which it also tried at 24 other places. Another learned potential climbed from 32 copies of the lowest tops. DFT tried 5 of the lowest paths, and a lower one may exist. Moves between sites and conformers are taken to be faster than the step. One calculator jumped between all these structures, which is the likely cause of any warning on its trajectory's energy.", "known_errors": ["Against 15 barriers of small molecules on Ru, Rh, Ir and NiAl, derived from measurements (three are those of functionals that match molecular beams, one of them RPBE), the mean absolute error was 0.41 eV (46% of the mean size) in rev-vdW-DF2, 0.50 (55%) in r²SCAN+rVV10, 0.35 (39%) in optB88-vdW and 0.16 (18%) in RPBE. On average rev-vdW-DF2 put the 7 from the gas 0.56 eV (77%) too low, the 5 splittings on the surface 0.29 eV (31%) too low and the 3 recombinations 0.28 eV (22%) too high. In rev-vdW-DF2, 29 differences between them of over 0.2 eV (0.87 on average) were 58% off, and 86% had the right sign. So rev-vdW-DF2 missed our pass mark (0.2 eV and 25%, with differences under 50% off and 85% right in sign). RPBE met it. Trends between faces are barely tested. No measured case had a halogen, a precursor or a large ligand, or was on Mo or a silicide.", "In all 26 whole reactions that were checked against tabulated enthalpies (of metal halides, carbonyls and RuO₄), all four methods put the way from the gaseous precursor to the film too far uphill, by a mean 1.6 to 1.9 eV a molecule (47% to 57% of the mean size). Their spread doesn't show this error, and how it's shared among the steps is unknown.", "A random 162 steps were searched again on PET-MAD alone, about three times as hard and from another seed. In rev-vdW-DF2 its top was over 0.1 eV lower (about 14% of a typical barrier) in 24, and that much higher in 11. Only 10 of the lower ones were converged saddles that lead to the products, and those were at most 0.5 eV lower.", "As a test of the program alone, VASP made r²SCAN+rVV10 single points on the same structures for 1099 steps of smaller fragments without spin. Its barriers differed from our DFT code's by a mean 0.004 eV (0.6% of their mean size), and by at most 0.03."], "outcome": "The top is a saddle that was converged on DFT's forces, with a negative curvature along its mode. DFT relaxations from its two sides gave the structures before and after it. Those could stop at 0.05 eV/Å, so either may be a shelf and no true minimum.", "top_above_the_reactants_eV": {"rev-vdW-DF2": 0.21, "r²SCAN+rVV10": 0.19, "optB88-vdW": 0.21, "RPBE": 0.14, "range": "0.07 eV, 37% of their mean size (0.02 eV without RPBE)"}, "top_above_the_free_molecule_eV": {"rev-vdW-DF2": -1.93, "r²SCAN+rVV10": -2.25, "optB88-vdW": -1.95, "RPBE": 0.13, "range": "2.38 eV, 152% of their mean size (0.32 eV without RPBE)", "signs": "differ, but only by RPBE's"}, "reaction_energy_eV": {"rev-vdW-DF2": -0.12, "r²SCAN+rVV10": -0.3, "optB88-vdW": 0.1, "RPBE": -0.29, "range": "0.40 eV, 198% of their mean size (0.40 eV without RPBE)", "signs": "differ"}, "rates": {"about": "By transition-state theory, at kT/h over the highest in free energy of the top and the two sides, with no tunnelling, diffusion or count of equivalent paths. Where two fragments meet, a constant is per site, and is to be multiplied by both coverages. The adsorbate's atoms vibrate harmonically on a rigid slab, with imaginary modes and those under 50 cm⁻¹ raised to that, which understates the entropy of what is loosely bound.", "°C": [200, 300, 400], "forward": {"rev-vdW-DF2_zero_point_change_to_the_top_eV": -0.06, "rev-vdW-DF2_prefactor_over_the_top_at_300_°C_per_s": "2.4e+13", "log10_rate_constant_per_s": {"rev-vdW-DF2": [11.7, 12.0, 12.3], "r²SCAN+rVV10": [11.9, 12.2, 12.4], "optB88-vdW": [11.7, 12.1, 12.3], "RPBE": [12.4, 12.6, 12.8], "range": [0.7, 0.6, 0.5], "range_without_RPBE": [0.2, 0.2, 0.1]}}, "backward": {"rev-vdW-DF2_zero_point_change_to_the_top_eV": -0.04, "rev-vdW-DF2_prefactor_over_the_top_at_300_°C_per_s": "6.4e+12", "log10_rate_constant_per_s": {"rev-vdW-DF2": [9.7, 10.3, 10.7], "r²SCAN+rVV10": [8.0, 8.9, 9.5], "optB88-vdW": [12.1, 12.2, 12.3], "RPBE": [8.6, 9.3, 9.9], "range": [4.1, 3.3, 2.8], "range_without_RPBE": [4.1, 3.3, 2.8]}}, "from_the_gas": {"about": "Of an ideal gas that is trapped at every collision, and then either leaves or takes this step, on 15 sites a nm².", "collisions_per_site_and_s_at_10_Pa": [6200.0, 5600.0, 5200.0], "log10_chance_per_collision": {"rev-vdW-DF2": [0.0, 0.0, 0.0], "r²SCAN+rVV10": [0.0, 0.0, 0.0], "optB88-vdW": [0.0, 0.0, 0.0], "RPBE": [-10.1, -9.7, -9.4], "range": [10.1, 9.7, 9.4], "range_without_RPBE": [0.0, 0.0, 0.0]}}}, "in_rev-vdW-DF2": {"apart": {"Al(Me-amd)(C2H5)2*": "Al to 2 Al and 2 Ir; C to 1 Ir; N to 1 Al (×2)", "Al(C2H5)2*": "Al to 2 Al and 2 Ir; C to 1 Ir", "Me-amd*": "N to 1 Ir (×2)"}, "along_the_path": {"before": {"eV_against_the_top_on_the_structures_mesh": -0.19, "parting_Al1–N26_Å": 2.19, "bonded": "Al to 2 Al and 1 Ir; N to 1 Ir; N to 1 Al"}, "top": {"eV_against_the_top_on_the_structures_mesh": 0.0, "parting_Al1–N26_Å": 3.49, "bonded": "Al to 1 Ir; N to 1 Ir; N to 1 Al"}, "after": {"eV_against_the_top_on_the_structures_mesh": -0.04, "parting_Al1–N26_Å": 3.77, "bonded": "Al to 1 Ir; N to 1 Ir; N to 1 Al and 1 Ir"}}, "at_the_top": {"bonds_to_the_slab_Å": {"Al1–Ir(s)": [2.44], "N20–Ir(s)": [2.11], "N26–Al(s)": [2.0]}, "own_bonds_Å": {"Al1–C2": 1.99, "C2–C5": 1.52, "Al1–C9": 2.0, "C9–C12": 1.54, "C16–N20": 1.46, "N20–C21": 1.32, "C21–C22": 1.51, "C21–N26": 1.36, "N26–C27": 1.47}, "bader_charge_e": 0.03, "bader_charges_e": {"Al1": 2.09, "C2": -0.64, "C5": 0.02, "C9": -0.64, "C12": 0.01, "C16": 0.31, "N20": -1.09, "C21": 1.0, "C22": 0.02, "N26": -1.29, "C27": 0.29}, "work_function_eV": {"clean": 5.18, "with_it": 4.35}, "d_band_centre_of_the_bonded_atoms_when_clean_eV": -1.7, "largest_move_of_a_slab_atom_Å": 0.16, "wavenumbers_cm-1": "23i 34 46 58 70 83 90 102 110 121 131 147 162 191 203 212 217 240 252 255 257 290 304 324 379 455 527 529 539 558 568 616 633 807 876 887 916 924 956 961 1004 1012 1021 1081 1089 1101 1125 1138 1148 1156 1200 1209 1323 1354 1355 1355 1375 1383 1387 1401 1411 1421 1429 1431 1432 1443 1445 1446 1450 1465 1515 2869 2877 2882 2887 2889 2891 2905 2918 2940 2943 2949 2950 2950 2952 2969 2985 3008 3026 3064", "structure_Å": "Al1 0.00 0.00 2.27; C2 1.40 -0.21 3.68; H3 1.08 -1.10 4.25; H4 1.22 0.64 4.38; C5 2.88 -0.31 3.33; H6 3.22 0.56 2.74; H7 3.09 -1.20 2.72; H8 3.53 -0.37 4.21; C9 -1.77 0.19 3.18; H10 -2.53 0.74 2.59; H11 -1.63 0.78 4.11; C12 -2.34 -1.20 3.53; H13 -1.65 -1.77 4.17; H14 -3.31 -1.14 4.06; H15 -2.51 -1.80 2.62; C16 -3.20 3.45 2.76; H17 -3.90 2.75 2.28; H18 -3.04 3.10 3.79; H19 -3.67 4.45 2.78; N20 -1.97 3.47 1.98; C21 -0.82 3.64 2.60; C22 -0.78 4.07 4.04; H23 -1.69 4.61 4.33; H24 0.08 4.74 4.21; H25 -0.66 3.21 4.72; N26 0.36 3.45 1.93; C27 1.59 3.50 2.73; H28 2.41 3.08 2.13; H29 1.51 2.89 3.64; H30 1.86 4.53 3.01; Ir(s) 0.35 -0.04 -0.15; Ir(s) -2.12 3.46 -0.13; Al(s) 0.38 2.54 0.15"}}, "notes": ["Whatever has over nine atoms other than H is in a wider cell than the rest. Each energy is taken against its own cell's clean slab.", "No barrier was sought between the gas and its adsorbed state."], "run_times": ["a search for a fragment's poses with the learned potential PET-MAD (142 atoms): 1,053 s on 16 vCPUs (AMD EPYC).", "a search for a step's saddles with the learned potential PET-MAD (142 atoms): 1,577 s on 16 vCPUs (AMD EPYC).", "rev-vdW-DF2 search for a saddle and its ends in our DFT code, with the learned potential PET-MAD choosing the steps, 2 runs (142 atoms): 893 to 1,320 s each on 16 vCPUs (AMD EPYC, Intel Xeon).", "rev-vdW-DF2 relaxation of a slab in our DFT code (112 atoms): 81 s on 16 vCPUs (AMD EPYC).", "rev-vdW-DF2 single point on a slab in our DFT code, with a search for lower electronic states, 3 runs (112 to 142 atoms): 57 to 543 s each on 16 vCPUs (AMD EPYC).", "r²SCAN+rVV10 single point on a slab in our DFT code, with a search for lower electronic states, 2 runs (112 to 142 atoms): 245 to 350 s each on 16 vCPUs (AMD EPYC).", "optB88-vdW single point on a slab in our DFT code, with a search for lower electronic states, 2 runs (112 to 142 atoms): 75 to 98 s each on 16 vCPUs (AMD EPYC, Intel Xeon).", "RPBE single point on a slab in our DFT code, with a search for lower electronic states, 2 runs (112 to 142 atoms): 50 to 56 s each on 16 vCPUs (AMD EPYC, Intel Xeon).", "searches for saddles and their ends with a learned potential, and not DFT (142 atoms): 18 s on one shared H100.", "rev-vdW-DF2 force constants of an adsorbate by finite differences in our DFT code, 5 runs (142 atoms): 949 to 3,890 s each on 16 vCPUs (AMD EPYC, Intel Xeon)."]}